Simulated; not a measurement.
{"formula": "MgHfZrPd", "space_group": "P4mm", "property": "surface energy and work function", "of": {"face": "(1 0 0)", "terminations": ["MgHf, with ZrPd at 1.63 Å beneath it as cut", "ZrPd, with MgHf at 1.63 Å beneath it as cut"]}, "method": {"name": "r²SCAN on a slab", "program": "dft", "known_error": "In our r²SCAN tests, work functions were 0.2 eV too low on average and up to 0.7 (37 faces of 16 crystals), and five elements' mean surface energies within 21% of measurement; compounds' are untested."}, "notes": ["The surface stress is rough: in our test on one face of a metal, it went from 0.8 to 1.9 N/m with the mesh and the thickness.", "The cut breaks 8.2 Hf–Pd (2.81 Å), 8.2 Hf–Zr (3.09 Å), 8.2 Mg–Pd (2.79 Å), 8.2 Mg–Zr (3.22 Å), 4.1 Hf–Hf (3.27 Å), 4.1 Mg–Mg (3.27 Å), 4.1 Pd–Pd (3.27 Å) and 4.1 Zr–Zr (3.27 Å) bonds per nm², for the two new faces together.", "The slab's two sides differ, so its energy and stress are their means, and any pair of numbers is in the order of the terminations.", "The slab is bare and stoichiometric. A learned potential (PET-OMat) chose its cut and starting positions, from which r²SCAN relaxed it, with its middle held. A reconstruction may have been missed, and no other thickness was tried.", "The values leave out spin–orbit coupling."], "structure": {"cell": {"a": 3.267, "c": 7.467}, "sites": [["Mg", "1a", 0, 0, 0], ["Hf", "1a", 0, 0, 0.4246], ["Zr", "1b", 0.5, 0.5, 0.6997], ["Pd", "1b", 0.5, 0.5, 0.21]], "relaxed_in": "r²SCAN", "starting_structure": "a calculated one from the Alexandria database", "slab": {"atoms": 20, "thickness_A": 16.3, "surface_cell": {"a": 3.27, "b": 7.47, "gamma": 90.0}}}, "values": {"mean_surface_energy_J_per_m2": 1.82, "work_function_eV": [3.25, 3.71], "mean_tensile_surface_stress_averaged_over_directions_N_per_m": 1.9, "outer_atoms_move_out_from_slab_middle_A": [{"Mg": -0.04, "Hf": -0.08}, {"Zr": -0.07, "Pd": 0.08}]}, "ground_state": {"method": "r²SCAN", "program": "dft", "energy_above_hull_meV_per_atom": 0, "magnetic_order": "none"}, "notes_on_the_results": {"notes": ["Another cut of this face gives 1.82 J/m²."]}, "run_times": {"this_property": ["The learned potential PET-OMat, first guess at the structure, which DFT may not use (4 atoms): 9 s on 4 vCPUs (AMD EPYC).", "The learned potential PET-OMat, screening and relaxations of candidate slabs, 3 runs (at most 112 atoms): from 36 s (1 face) to 2.4 min (14 faces) on 16 vCPUs (AMD EPYC), summing to 3.8 min.", "r²SCAN relaxation in a fixed cell (8 atoms, 144 k-points, cell with vacuum, 4 steps): 69 s on 4 vCPUs (Intel Xeon).", "r²SCAN relaxation in a fixed cell, 4 runs (cell with vacuum): from 37 s (20 atoms, 60 k-points, 6 steps) to 75 s (40 atoms, 36 k-points, 5 steps) on 16 vCPUs (AMD EPYC), summing to 3.9 min.", "r²SCAN single point, 6 runs: from 40 s (4 atoms, 2,601 k-points) to 3.9 min (8 atoms, 1,496 k-points) on 4 vCPUs (Intel Xeon), summing to 12 min.", "r²SCAN single point, 4 runs (cell with vacuum): from 52 s (20 atoms, 119 k-points) to 4.1 min (40 atoms, 68 k-points) on 16 vCPUs, summing to 8.1 min.", "Together these used 5.1 vCPU-hours.", "These runs were for 5 cuts of its faces together."]}}